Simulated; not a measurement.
{"formula": "Zr12In3Sb", "space_group": "Pmmm", "property": "relaxed structure and formation energy", "method": {"name": "r²SCAN", "program": "dft", "known_error": "On alloys and other crystals with few anions or none in our tests, it missed measured formation enthalpies by 0.05 eV per atom and volumes by 1.5% on average. Its competing phases and elements may have used any of our builds. Put on one zero, their energies agreed within 0.13 meV per atom in nine of ten, but about one magnetic run in fifty ended in another state."}, "notes": ["A learned potential took the relaxation's first steps, and DFT finished it. No distortion of lower symmetry was looked for, except any that an order of spins or orbitals brings, so the crystal may be unstable against one.", "The values with spin–orbit coupling rest on a further run, with no atom moved and the spins started along c. All the others leave it out.", "The hull is built from a list of measured and predicted phases of these elements, in the same method. Most of those were relaxed by a learned potential and then loosely by DFT, which in a few left the potential's cell as it was.", "In our tests the cohesive energies of 22 transition metals missed by 0.4 eV per atom on average, and a compound carries its elements' errors in proportion.", "The states at the Fermi level are averaged over about 0.1 eV.", "A label such as Zr1 counts that element's sites, in the structure's order.", "The formation energy is relative to ω-Zr (lower in r²SCAN than its usual form), tetragonal In and rhombohedral Sb.", "Our list of phases has no other structure of this formula, so none was compared."], "caution": "Some of these results are doubtful; see the notes after them.", "values": {"formation_energy_eV_per_atom": -0.329, "energy_above_hull_meV_per_atom": 38, "cohesive_energy_eV_per_atom": 5.21, "band_gap_eV": 0.0, "states_at_fermi_level_per_eV_per_atom": 0.96, "unenhanced_sommerfeld_coefficient_mJ_per_K2_per_mol_of_atoms": 2.27, "density_g_per_cm3": 7.22, "volume_Å3_per_atom": 22.42, "magnetic_order": "ferromagnetic", "kind_of_order_is_decided_in_this_method": true, "net_moment_μB_per_formula_unit": 2.49, "formation_energy_with_spin_orbit_eV_per_atom": -0.331, "band_gap_with_spin_orbit_eV": 0.0, "states_at_fermi_level_with_spin_orbit_per_eV_per_atom": 0.97, "dimensions_of_bonding": 3, "is_polar": false, "nearest_neighbours_Å": {"Zr–Zr": 2.79, "Zr–In": 3.14, "Zr–Sb": 3.14}, "neighbours": {"Zr1 and Zr3": "10 Zr (2 at 2.79 to 2.82 and 8 at 3.45 to 3.47 Å) and 4 In at 3.15 to 3.16 Å", "Zr2 and Zr4": "10 Zr (2 at 2.79 to 2.87 and 8 at 3.44 to 3.46 Å), 2 In at 3.14 Å and 2 Sb at 3.16 Å", "Zr5": "10 Zr (2 at 2.81 to 2.83 and 8 at 3.44 to 3.47 Å), 1 Sb at 3.14 Å and 3 In (2 at 3.15 and 1 at 3.17 Å)", "In1 and In2": "12 Zr at 3.14 to 3.17 Å [icosahedron]", "Sb": "12 Zr (4 at 3.14 and 8 at 3.16 Å) [icosahedron]"}, "lowest_mixture_of_other_formulas": [{"formula": "Zr3In", "space_group": "Pm-3m", "share_of_atoms": 0.75, "formation_energy_eV_per_atom": -0.298, "structure_is_from": "the Materials Project"}, {"formula": "Zr3Sb", "space_group": "I-4", "share_of_atoms": 0.25, "formation_energy_eV_per_atom": -0.577, "structure_is_from": "the Materials Project"}], "energy_above_that_mixture_meV_per_atom": 38}, "structure": {"cell": {"a": 5.635, "b": 5.639, "c": 11.29}, "sites": [["Zr", "2m", 0, 0.2498, 0], ["Zr", "2n", 0, 0.2475, 0.5], ["Zr", "2s", 0.5, 0, 0.1237], ["Zr", "2s", 0.5, 0, 0.3728], ["Zr", "4x", 0.2491, 0.5, 0.2515], ["In", "1f", 0.5, 0.5, 0], ["In", "2q", 0, 0, 0.2505], ["Sb", "1h", 0.5, 0.5, 0.5]], "relaxed_in": "r²SCAN", "before_relaxation": {"source": "a calculated one from the Alexandria database", "space_group": "Pmmm", "cell": {"a": 5.643, "b": 5.647, "c": 11.293}, "sites": [["Zr", "2m", 0, 0.2496, 0], ["Zr", "2n", 0, 0.2484, 0.5], ["Zr", "2s", 0.5, 0, 0.1243], ["Zr", "2s", 0.5, 0, 0.3736], ["Zr", "4x", 0.2493, 0.5, 0.2517], ["In", "1f", 0.5, 0.5, 0], ["In", "2q", 0, 0, 0.2508], ["Sb", "1h", 0.5, 0.5, 0.5]]}}, "notes_on_the_results": {"notes": ["DFT often gives a metal weak moments that the real one lacks, so this one's may not be real."]}, "run_times": {"relaxation_and_ground_state": ["The learned potential PET-MAD, first guess at the structure, which DFT may not use (16 atoms): 11 s on 4 vCPUs (Intel Xeon).", "r²SCAN single point, 2 runs (16 atoms): 14 s (100 k-points, light settings) and 37 s (24 k-points, spin-polarised) on 4 vCPUs (AMD EPYC).", "r²SCAN single point, 12 runs (16 atoms): from 13 s to 99 s (both of those: 100 k-points, spin-polarised, light settings) on 16 vCPUs, summing to 5.0 min.", "r²SCAN relaxation (16 atoms, 100 k-points, spin-polarised, 5 steps): 47 s on 16 vCPUs (Intel Xeon).", "r²SCAN single point with band energies (16 atoms, 280 k-points, bands at 137 k-points, spin-polarised): 35 s on 16 vCPUs (AMD EPYC).", "r²SCAN single point with density of states (16 atoms, 75 k-points, 600-point k-mesh for the density of states, spin-polarised): 29 s on 16 vCPUs (AMD EPYC).", "r²SCAN+SOC single point with density of states (16 atoms, 75 k-points, 600-point k-mesh for the density of states): 2.4 min on 16 vCPUs (AMD EPYC).", "Together these used 2.5 vCPU-hours."]}}